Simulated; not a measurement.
{"formula": "Mg0.877Sn0.123O", "space_group": "Fm-3m", "property": "random alloy", "of": {"alloy": "Mg1-xSnxO", "x": 0.123}, "method": {"name": "r²SCAN on a special quasirandom cell of 130 atoms, at 0 K and without the entropy of mixing; the gap is HSE06's without spin–orbit coupling, self-consistent on one k-point, plus what a dense mesh adds in the end members, and with degenerate band edges averaged", "program": "The DFT code, and icet 4.0 for the arrangement", "known_error": "In our tests on 31 oxides and halides of Zn, Cd, Ga, In, Ge, Sn or Sb, HSE06's gap was nearly always narrower than the measured one, by 0.55 eV on average."}, "notes": ["The distances are means over each shared site's 6 nearest atoms in the structure that is given, and leave out any bond that the cell has formed since.", "The formation energy is relative to hcp Mg, grey Sn and O₂ molecules.", "Coordinates of k are in the reciprocal axes of the conventional cell."], "caution": "Some of these results are doubtful; see the notes after them.", "values": {"band_gap_eV": 2.35, "band_gap_with_spin_orbit_eV": 2.34, "gap_type": null, "bowing_at_this_x_eV": null, "end_members_gaps_in_this_structure_eV": {"MgO": 6.54}, "mixing_energy_meV_per_atom": 93.7, "interaction_parameter_eV_per_shared_site": 1.737, "formation_energy_eV_per_atom": -2.604, "density_g_per_cm3": 4.11, "volume_Å3_per_atom": 10.48, "volume_above_vegards_law_percent": 5.4, "mean_lengths_of_the_given_structures_bonds_Å": {"Mg–O": 2.18, "Sn–O": 2.47}}, "structure": {"cell": {"a": 4.388}, "sites": [[{"Mg": 0.877, "Sn": 0.123}, "4a", 0, 0, 0], ["O", "4b", 0.5, 0.5, 0.5]], "relaxed_in": "r²SCAN", "starting_structure": "one between the relaxed MgO and SnO, both begun in the structure of MgO, which is a measured one from the Crystallography Open Database"}, "ground_state": {"method": "r²SCAN", "program": "dft", "energy_above_hull_meV_per_atom": 178}, "notes_on_the_results": {"notes": ["The cell didn't keep the structure that is given, since its atoms moved up to 1.1 Å from their sites and it was strained by 7%, so its values are those of a distorted form.", "The valence top has only 1% of its weight near k = (0.62, 0.52, 0.33) and the conduction bottom has only 4% of its weight at Γ. So the gap is neither direct nor indirect, and may be that of an impurity level within MgO's gap.", "The bowing has no value, since SnO has no gap without exact exchange, and in HSE06 its bands may come closer than the 0.13 eV at the points that were read, or be inverted.", "By a learned potential, SnO would distort in this structure and gain 472 meV per atom. Its energy and volume leave that out, while the alloy's cell was free to distort, so the mixing energy may be too low, and the departure from Vegard's law may be the distortion's.", "Among measured and predicted phases the hull is of MgO (Fm-3m), Mg2SnO4 (P4_122) and Sn, and lies 84 meV per atom below the end members in this structure, from which the mixing energy is taken.", "The structure is the supercell's average, in MgO's symmetry, and the atoms lie up to 1.07 Å from its sites. A learned potential took the relaxation's first steps, and DFT finished it."]}, "run_times": {"this_property": ["r²SCAN single point, 6 runs (2 atoms): from 5 s (8×8×8 k-mesh, spin-polarised) to 7 s (520 k-points) on 4 vCPUs, summing to 35 s.", "r²SCAN relaxation, 5 runs (2 atoms): from 5 s (8×8×8 k-mesh, 4 steps) to 7 s (11×11×11 k-mesh, 5 steps) on 4 vCPUs, summing to 30 s.", "r²SCAN relaxation (130 atoms, 2×2×2 k-mesh, 10 steps): 2.7 min on 16 vCPUs (AMD EPYC).", "r²SCAN single point with band energies, 10 runs (2 atoms): from 3 s (8×8×8 k-mesh, bands at 2 k-points) to 13 s (65 k-points, bands at 3 k-points) on 4 vCPUs, summing to 60 s.", "r²SCAN single point with band energies (130 atoms, 1 k-point, bands at 25 k-points): 2.3 min on 16 vCPUs (Intel Xeon).", "The learned potential PET-MAD, first guess at the structure, which DFT may not use (2 atoms): 18 s on 4 vCPUs (AMD EPYC).", "The learned potential PET-MAD, relaxations of the shaken end members, with the choice of their supercell (130 atoms): 4.5 min on 4 vCPUs (AMD EPYC).", "HSE06 single point with band energies, 4 runs (2 atoms, bands at 3 k-points): from 2 s (7×7×7 k-mesh) to 33 s (65 k-points) on 16 vCPUs (Intel Xeon), summing to 57 s.", "icet and the learned potential PET-MAD, search for a special quasirandom structure, and its relaxation to start DFT from (130 atoms): 2.7 min on 4 vCPUs (AMD EPYC).", "r²SCAN+SOC single point with band energies, 2 runs (2 atoms, 65 k-points, bands at 3 k-points): 15 to 22 s each on 4 vCPUs (Intel Xeon).", "r²SCAN+SOC single point with band energies (130 atoms, 1 k-point, bands at 2 k-points): 12 min on 16 vCPUs (Intel Xeon).", "HSE06 single point with unfolded bands, 2 runs (130 atoms, 1 k-point): 9.7 min (bands at 1 k-point) and 20 min (bands at 2 k-points) on 16 vCPUs.", "Together these used 13 vCPU-hours.", "Its runs, timed or not, include those on its pure end members."]}}